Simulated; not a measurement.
{"formula": "NaAgVBr6", "space_group": "C2", "property": "relaxed structure and formation energy", "method": {"name": "r²SCAN+U+rVV10 (U = 1 eV on V)", "program": "dft", "known_error": "On oxides and halides with a U in our tests, it missed measured formation enthalpies by 0.03 eV per atom and volumes by 2% on average. Its competing phases and elements may have used any of our builds. Put on one zero, their energies agreed within 0.13 meV per atom in nine of ten, but about one magnetic run in fifty ended in another state."}, "notes": ["A learned potential took the relaxation's first steps, and DFT finished it. No distortion of lower symmetry was looked for, except any that an order of spins or orbitals brings, so the crystal may be unstable against one.", "The hull is built from a list of measured and predicted phases of these elements, in the same method. Most of those were relaxed by a learned potential and then loosely by DFT, which in a few left the potential's cell as it was.", "The energies of the metals with a U, and of O₂, F₂ and Cl₂, each have a shift that is fitted to measured formation enthalpies.", "A label such as Br1 counts that element's sites, in the structure's order.", "The formation energy is relative to bcc Na, fcc Ag, V's fitted energy and solid Br₂.", "Our list of phases has no other structure of this formula, so none was compared.", "In our tests on five chlorides and bromides, the gap in r²SCAN with a U was up to 1.5 eV too narrow.", "r²SCAN+U+rVV10 can choose the wrong magnetic order, or give one to a crystal that really has none.", "With a U, an order of the d orbitals can distort a crystal far more than it really does."], "caution": "Some of these results are doubtful; see the notes after them.", "structure": {"cell": {"a": 7.034, "b": 11.321, "c": 6.301, "beta": 93.75}, "sites": [["Na", "2a", 0, 0, 0], ["Ag", "2b", 0, 0.676, 0.5], ["V", "2b", 0, 0.3313, 0.5], ["Br", "4c", 0.1375, 0.5013, 0.7403], ["Br", "4c", 0.1564, 0.1896, 0.7494], ["Br", "4c", 0.1987, 0.8359, 0.7176]], "relaxed_in": "r²SCAN+U+rVV10 (U = 1 eV on V)", "before_relaxation": {"source": "a calculated one from the Alexandria database", "space_group": "P312", "cell": {"a": 6.983, "c": 6.345}, "sites": [["Na", "1a", 0, 0, 0], ["Ag", "1d", "1/3", "2/3", 0.5], ["V", "1f", "2/3", "1/3", 0.5], ["Br", "6l", 0.3788, 0.0352, 0.7292]]}}, "values": {"formation_energy_eV_per_atom": -0.925, "energy_above_hull_meV_per_atom": 44, "band_gap_eV": 0.17, "gap_is_direct": false, "least_direct_gap_eV": 0.32, "density_g_per_cm3": 4.39, "volume_Å3_per_atom": 27.81, "magnetic_order": "ferrimagnetic", "kind_of_order_is_decided_in_this_method": true, "net_moment_μB_per_formula_unit": 1.0, "dimensions_of_bonding": 3, "is_polar": true, "nearest_neighbours_Å": {"V–Br": 2.46, "Ag–Br": 2.62, "Na–Br": 2.92}, "neighbours": {"Na": "6 Br (2 at 2.92, 2 at 2.94 and 2 at 2.98 Å) [NaBr₆ octahedron, angles 85 to 103°]", "Ag": "6 Br (2 at 2.62, 2 at 2.64 and 2 at 2.97 Å) [AgBr₆ octahedron, uneven bonds, angles 79 to 96°]", "V": "6 Br (2 at 2.46 and 4 at 2.60 Å) [VBr₆ octahedron, angles 84 to 98°]", "Br1": "1 V at 2.60 Å, 1 Ag at 2.64 Å and 1 Na at 2.94 Å", "Br2": "1 V at 2.46 Å, 1 Na at 2.92 Å and 1 Ag at 2.97 Å", "Br3": "1 V at 2.60 Å, 1 Ag at 2.62 Å (V–Br–Ag 98°) and 1 Na at 2.98 Å"}, "shortest_distances_of_other_pairs_Å": {"Ag–V": 3.9}, "lowest_mixture_of_other_formulas": [{"formula": "VBr3", "space_group": "P-1", "share_of_atoms": 0.444, "formation_energy_eV_per_atom": -1.048, "structure_is_by_analogy": true}, {"formula": "Ag3Br4", "space_group": "C2/m", "share_of_atoms": 0.259, "formation_energy_eV_per_atom": -0.397, "structure_is_by_analogy": true}, {"formula": "NaBr", "space_group": "Fm-3m", "share_of_atoms": 0.222, "formation_energy_eV_per_atom": -1.8, "structure_is_from": "the Materials Project"}, {"formula": "Br2", "share_of_atoms": 0.074}], "energy_above_that_mixture_meV_per_atom": 44}, "notes_on_the_results": {"notes": ["The crystal's relaxation began in space group P312 with 9 atoms in the primitive cell, and didn't keep that symmetry.", "Through its 6 Br, Na shares corners with 6 Ag and 6 V. Through its 6 Br, Ag shares edges with 3 V, and corners with 6 Na. Through its 6 Br, V shares edges with 3 Ag, and corners with 6 Na.", "Occupations of the d shells' natural orbitals, out of 1 for each spin, with U = 1 eV on V: V, majority 0.98, 0.97, 0.37, 0.26, 0.19 and minority 0.25, 0.21, 0.10, 0.06 × 2.", "The electrons with a U may settle in several states, and this is the lowest that a search found in this cell. The orbitals with a U have less symmetry than the starting structure, and the atoms were free to follow.", "The band gap is indirect, from the zone-boundary point k = (0, 0, 0.5) to the zone-boundary point k = (0, 1, 0.5). Both edges of the gap belong to the majority spin. The least direct gap within one spin lies at a point near k = (0, 0.73, 0.5). Here k is in the reciprocal axes of the conventional cell."]}, "run_times": {"relaxation_and_ground_state": ["The learned potential PET-OMat, first guess at the structure, which DFT may not use (9 atoms): 9 s on 4 vCPUs (AMD EPYC).", "r²SCAN+U+rVV10 single point, 14 runs (9 atoms): from 13 s (150 k-points, light settings) to 51 s (4×4×4 k-mesh, spin-polarised) on 4 vCPUs (Intel Xeon), summing to 6.8 min.", "r²SCAN+U+rVV10 single point, 36 runs (spin-polarised): from 8 s (9 atoms, 120 k-points, light settings) to 4.2 min (36 atoms, 128 k-points) on 16 vCPUs (Intel Xeon), summing to 21 min.", "r²SCAN+U+rVV10 search for the lowest filling of the orbitals, 2 runs (9 atoms, 12 k-points, spin-polarised, light settings): 55 to 83 s each on 4 vCPUs (Intel Xeon).", "r²SCAN+U+rVV10 search for the lowest filling of the orbitals (36 atoms, 6 k-points, spin-polarised, light settings): 3.4 min on 16 vCPUs (Intel Xeon).", "r²SCAN+U+rVV10 relaxation, 5 runs (spin-polarised): from 21 s (9 atoms, 150 k-points, 6 steps) to 7.8 min (36 atoms, 128 k-points, 5 steps) on 16 vCPUs (Intel Xeon), summing to 15 min.", "r²SCAN+U+rVV10 single point with band energies, 2 runs (9 atoms, 160 k-points, spin-polarised): 29 s (bands at 60 k-points) and 41 s (bands at 164 k-points) on 16 vCPUs (Intel Xeon).", "Together these used 11 vCPU-hours."]}}